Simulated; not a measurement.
{"formula": "Y2Mg3Rh2", "space_group": "C2/m", "property": "relaxed structure and formation energy", "method": {"name": "r²SCAN", "program": "dft", "known_error": "On alloys and other crystals with few anions or none in our tests, it missed measured formation enthalpies by 0.05 eV per atom and volumes by 1.5% on average. Its competing phases and elements may have used any of our builds. Put on one zero, their energies agreed within 0.13 meV per atom in nine of ten, but about one magnetic run in fifty ended in another state."}, "notes": ["A learned potential took the relaxation's first steps, and DFT finished it. No distortion of lower symmetry was looked for, except any that an order of spins or orbitals brings, so the crystal may be unstable against one.", "The hull is built from a list of measured and predicted phases of these elements, in the same method. Most of those were relaxed by a learned potential and then loosely by DFT, which in a few left the potential's cell as it was.", "In our tests the cohesive energies of 22 transition metals missed by 0.4 eV per atom on average, and a compound carries its elements' errors in proportion.", "The states at the Fermi level are averaged over about 0.1 eV.", "A label such as Mg1 counts that element's sites, in the structure's order.", "The formation energy is relative to hcp Y (ferromagnetic in r²SCAN, unlike the real metal; the moments lower that metal by about 40 meV per Y atom), hcp Mg and fcc Rh.", "Our list of phases has no other structure of this formula, so none was compared."], "structure": {"cell": {"a": 10.138, "b": 4.159, "c": 7.174, "beta": 97.54}, "sites": [["Y", "4i", 0.3743, 0, 0.6302], ["Mg", "2a", 0, 0, 0], ["Mg", "4i", 0.314, 0, 0.1361], ["Rh", "4i", 0.0928, 0, 0.657]], "relaxed_in": "r²SCAN", "before_relaxation": {"source": "a calculated one from the Alexandria database", "space_group": "C2/m", "cell": {"a": 10.214, "b": 4.143, "c": 7.251, "beta": 97.39}, "sites": [["Y", "4i", 0.3746, 0, 0.6299], ["Mg", "2a", 0, 0, 0], ["Mg", "4i", 0.3127, 0, 0.1368], ["Rh", "4i", 0.0932, 0, 0.6579]]}}, "values": {"formation_energy_eV_per_atom": -0.519, "energy_above_hull_meV_per_atom": 52, "cohesive_energy_eV_per_atom": 3.98, "band_gap_eV": 0.0, "states_at_fermi_level_per_eV_per_atom": 0.54, "unenhanced_sommerfeld_coefficient_mJ_per_K2_per_mol_of_atoms": 1.27, "density_g_per_cm3": 5.06, "volume_Å3_per_atom": 21.42, "magnetic_order": "none", "dimensions_of_bonding": 3, "is_polar": false, "nearest_neighbours_Å": {"Mg–Rh": 2.66, "Y–Rh": 2.89}, "neighbours": {"Y": "5 Rh (1 at 2.89, 2 at 2.98 and 2 at 3.03 Å), 3 Y (1 at 3.35 and 2 at 3.60 Å) and 6 Mg at 3.38 to 3.52 Å", "Mg1": "2 Rh at 2.75 Å (180° apart), 6 Mg (4 at 3.05 and 2 at 3.21 Å) and 4 Y at 3.48 Å [distorted cuboctahedron]", "Mg2": "2 Rh at 2.66 Å (103° apart), 5 Mg (2 at 3.03, 2 at 3.05 and 1 at 3.21 Å) and 4 Y (1 at 3.38, 2 at 3.41 and 1 at 3.52 Å)", "Rh": "3 Mg (2 at 2.66 and 1 at 2.75 Å), 1 Rh at 2.74 Å and 5 Y (1 at 2.89, 2 at 2.98 and 2 at 3.03 Å)"}, "lowest_mixture_of_other_formulas": [{"formula": "YMgRh", "space_group": "Pnma", "share_of_atoms": 0.804, "formation_energy_eV_per_atom": -0.664, "structure_is_by_analogy": true}, {"formula": "Mg44Rh7", "space_group": "F-43m", "share_of_atoms": 0.107, "formation_energy_eV_per_atom": -0.228, "structure_is_from": "the Materials Project"}, {"formula": "Y6Mg23Rh", "space_group": "Fm-3m", "share_of_atoms": 0.088, "formation_energy_eV_per_atom": -0.142, "structure_is_by_analogy": true}], "energy_above_that_mixture_meV_per_atom": 52}, "notes_on_the_results": {"notes": ["No lower state came from starting with parallel or opposed spins."]}, "run_times": {"relaxation_and_ground_state": ["The learned potential PET-MAD, first guess at the structure, which DFT may not use (7 atoms): 8 s on 4 vCPUs (AMD EPYC).", "r²SCAN single point, 9 runs (7 atoms): from 10 s (240 k-points, light settings) to 33 s (576 k-points) on 4 vCPUs (Intel Xeon), summing to 2.9 min.", "r²SCAN single point, 4 runs (14 atoms, 120 k-points, spin-polarised, light settings): 8 to 17 s each on 16 vCPUs, summing to 48 s.", "r²SCAN relaxation (7 atoms, 240 k-points, 6 steps): 9 s on 16 vCPUs (Intel Xeon).", "r²SCAN single point with band energies (7 atoms, 300 k-points, bands at 424 k-points): 14 s on 16 vCPUs (Intel Xeon).", "Together these used 31 vCPU-minutes."]}}